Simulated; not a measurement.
{"formula": "Ti5Nb5V2", "space_group": "C2/m", "property": "altermagnetism and spin splitting", "method": {"name": "r²SCAN", "program": "dft", "known_error": "Its classing of a given order agreed with a second analysis for all 137 antiferromagnets in our tests, so it is as sure as the calculated order and structure."}, "notes": ["The remaining notes are on the crystal's structure and ground state.", "r²SCAN can give a metal moments that are too large, or that the real one lacks, and can choose the wrong order."], "caution": "The crystal's structure or ground state is in some doubt; see the notes after the results.", "values": {"is_altermagnet": false, "largest_spin_moment_within_a_sphere_μB": 1.98}, "structure": {"cell": {"a": 13.819, "b": 3.279, "c": 10.254, "beta": 117.69}, "sites": [["Ti", "2a", 0, 0, 0], ["Ti", "4i", 0.0766, 0, 0.7526], ["Ti", "4i", 0.1618, 0, 0.4927], ["Nb", "2d", 0, 0.5, 0.5], ["Nb", "4i", 0.2498, 0, 0.2523], ["Nb", "4i", 0.3294, 0, 0.9928], ["V", "4i", 0.413, 0, 0.7508]], "relaxed_in": "r²SCAN", "starting_structure": "a calculated one from the Alexandria database"}, "ground_state": {"method": "r²SCAN", "program": "dft", "energy_above_hull_meV_per_atom": 59, "magnetic_order": "antiferromagnetic"}, "notes_on_the_results": {"notes": ["In the calculated order, spins are opposed in all of the V–V pairs at 3.28 Å and in all at 4.53 Å. The real crystal's pattern can be another.", "It isn't an altermagnet, since a translation takes one spin's atoms to the other's, which makes the two spins' bands the same at every k-point. None of the orders that were searched is one.", "The remaining notes are on the crystal's structure and ground state.", "In its magnetic order, a distortion strains the crystal by up to 0.5% and shifts atoms by up to 0.01 Å, which is averaged out in the structure that is given."]}}